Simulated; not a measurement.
{"formula": "SrAu2In3", "space_group": "C2/m", "property": "orbital make-up of the electronic states", "method": {"name": "r²SCAN, with Löwdin's projections of the states", "program": "our DFT code", "known_error": "In our tests on 61 crystals, our DFT code and VASP agreed within 0.05 eV on a centre and 1 point on a share nine times in ten, but another choice of orbitals often changes a share by 10 to 60% of itself, and typically moves a centre by 0.1 eV, or by 0.3 for an early metal's d and 0.7 for a metal's p."}, "notes": ["Our DFT code projects the states on free atoms' orbitals, made orthogonal by Löwdin's method, and our own script averages over energy, so counts and shares are approximate.", "A shell's centre is the mean energy of the middle 80% of its filled states, over all its element's atoms, and its marks are the means around their 10% and 90% points. Its count includes its share of the bonds, so a formally empty shell has one too.", "Energies are from the Fermi level, and states are counted down to −12 eV, or −17 for In 5s and In 5p. A shell may have gaps between its marks, so its centre is a mean and needn't be a level. Weight in a distant band can pull a mark far out, and the centre too.", "Densities of states are of both spins, and are converged to about 5%, except beside narrow peaks and in dips. Those at the Fermi level are averaged over about 0.1 eV, so beside a steep edge they take in its tail.", "The rest of the states lies in shells that aren't named, such as most elements' outer s, or in no orbital, as between the atoms. Most metals' empty p shells aren't projected on, so their neighbours' counts and shares take in part of that weight.", "The empty d shell of Sr is projected on for the shares, and not for the counts.", "The d shell of Sr is wide enough to take in part of the neighbours' states, so its weight at the Fermi level can be too high.", "These states are calculated without spin–orbit coupling, which would split Au 5d and In 5p."], "values": {"filled_shells": {"Au 5d": {"electrons_per_atom": 9.6, "centre_eV": -4.87, "lower_mark_eV": -5.8, "upper_mark_eV": -3.8}, "In 5s": {"electrons_per_atom": 1.3, "centre_eV": -5.3, "lower_mark_eV": -8.4, "upper_mark_eV": -1.3}, "In 5p": {"electrons_per_atom": 2.2, "centre_eV": -3.05, "lower_mark_eV": -7.1, "upper_mark_eV": -0.4}}, "states_at_the_fermi_level_per_eV_per_atom": 0.38, "mean_states_per_eV_per_atom_in_ranges_from_the_fermi_level": {"−1.5 to 0 eV": 0.43, "−0.3 to 0 eV": 0.42, "0 to 0.3 eV": 0.33, "0 to 1.5 eV": 0.33}, "shares_at_the_fermi_level_percent": {"In 5p": 56, "Sr 4d": 18, "In 5s": 8, "Au 5d": 6, "the rest": 12}, "states_at_the_fermi_level_per_eV_per_atom_of_its_element": {"Sr 4d": 0.41, "Au 5d": 0.073, "In 5s": 0.058, "In 5p": 0.43}}, "structure": {"cell": {"a": 16.835, "b": 4.502, "c": 8.966, "beta": 117.6}, "sites": [["Sr", "4i", 0.1345, 0, 0.1045], ["Au", "4i", 0.1871, 0, 0.6591], ["Au", "4i", 0.4929, 0, 0.8397], ["In", "4i", 0.0111, 0, 0.3499], ["In", "4i", 0.3258, 0, 0.5479], ["In", "4i", 0.3519, 0, 0.1982]], "relaxed_in": "r²SCAN", "starting_structure": "a calculated one from the Alexandria database"}, "ground_state": {"method": "r²SCAN", "program": "our DFT code", "energy_above_hull_meV_per_atom": 48, "magnetic_order": "none"}, "notes_on_the_results": {"notes": ["Within 1.5 eV of the Fermi level the density of states, per eV and atom and averaged over about 0.1 eV, is highest (0.47) at −0.50 eV. Within 1.5 eV of the Fermi level it is lowest (0.27) at +1.35 eV.", "The remaining notes are on the crystal's structure and ground state.", "Another structure of this formula, one from Alexandria in space group C2/m too but with its atoms arranged differently, lies 26 meV per atom below the crystal."]}, "run_times": {"this_property": ["Our DFT code, r²SCAN single point with density of states, 2 runs (12 atoms, 320 k-points, 2,025-point k-mesh for the density of states): 67 s to 1.7 min each on 16 vCPUs.", "Of these, the runs added for the analysis of the shells (methods run: r²SCAN) used 18 vCPU-minutes.", "Of these, the runs added for the analysis of the Fermi level (methods run: r²SCAN) used 27 vCPU-minutes.", "A calculation may also rest on runs that weren't added for it."]}}